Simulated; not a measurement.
{"formula": "In2Ir2O7", "space_group": "Fd-3m", "property": "orbital make-up of the electronic states", "method": {"name": "r²SCAN, with Löwdin's projections of the states", "program": "our DFT code", "known_error": "In our tests on 61 crystals, our DFT code and VASP agreed within 0.05 eV on a centre and 1 point on a share nine times in ten, but another choice of orbitals often changes a share by 10 to 60% of itself, and typically moves a centre by 0.1 eV, or by 0.3 for an early metal's d and 0.7 for a metal's p."}, "notes": ["Our DFT code projects the states on free atoms' orbitals, made orthogonal by Löwdin's method, and our own script averages over energy, so counts and shares are approximate.", "A shell's centre is the mean energy of the middle 80% of its filled states, over all its element's atoms, and its marks are the means around their 10% and 90% points. Its count includes its share of the bonds, so a formally empty shell has one too.", "What a shell has below the lowest energy that is counted, as in the 2s bands of N, O and F, is left out, so its count can be short.", "Energies are from the Fermi level, and states are counted down to −12 eV, or −17 for In 5s. A shell may have gaps between its marks, so its centre is a mean and needn't be a level. Weight in a distant band can pull a mark far out, and the centre too.", "Densities of states are of both spins, and are converged to about 5%, except beside narrow peaks and in dips. Those at the Fermi level are averaged over about 0.1 eV, so beside a steep edge they take in its tail.", "The rest of the states lies in shells that aren't named, such as most elements' outer s, or in no orbital, as between the atoms. Most metals' empty p shells aren't projected on, so their neighbours' counts and shares take in part of that weight.", "These states are calculated without spin–orbit coupling, which would split In 5p and Ir 5d.", "The remaining notes are on the crystal's structure and ground state.", "Without a U, r²SCAN can turn an insulating oxide or halide with moments into a metal.", "The magnetic orders were compared without spin–orbit coupling, which is strong on Ir, and can change which is lowest.", "r²SCAN can give a metal moments that are too large, or that the real one lacks, and can choose the wrong order."], "caution": "The crystal's structure or ground state is in some doubt; see the notes after the results.", "values": {"filled_shells": {"In 5s": {"electrons_per_atom": 0.6, "centre_eV": -5.8, "lower_mark_eV": -7.8, "upper_mark_eV": -0.9}, "In 5p": {"electrons_per_atom": 0.7, "centre_eV": -4.91, "lower_mark_eV": -7.4, "upper_mark_eV": -1.1}, "Ir 5d": {"electrons_per_atom": 6.6, "centre_eV": -3.34, "lower_mark_eV": -7.7, "upper_mark_eV": -0.5}, "O 2p": {"electrons_per_atom": 4.9, "centre_eV": -4.61, "lower_mark_eV": -7.6, "upper_mark_eV": -1.9}}, "states_at_the_fermi_level_per_eV_per_atom": 0.37, "mean_states_per_eV_per_atom_in_ranges_from_the_fermi_level": {"−1.5 to 0 eV": 0.57, "−0.3 to 0 eV": 0.19, "0 to 0.3 eV": 0.35, "0 to 1.5 eV": 0.12}, "shares_at_the_fermi_level_percent": {"Ir 5d": 61, "O 2p": 30, "In 5s": 5, "In 5p": 2, "the rest": 2}, "states_at_the_fermi_level_per_eV_per_atom_of_its_element": {"In 5s": 0.096, "In 5p": 0.049, "Ir 5d": 1.25, "O 2p": 0.17}}, "structure": {"origin_choice": 2, "cell": {"a": 10.007}, "sites": [["In", "16c", 0, 0, 0], ["Ir", "16d", 0.5, 0.5, 0.5], ["O", "8a", 0.125, 0.125, 0.125], ["O", "48f", 0.4117, 0.125, 0.125]], "relaxed_in": "r²SCAN", "starting_structure": "a calculated one from the Alexandria database"}, "ground_state": {"method": "r²SCAN", "program": "our DFT code", "energy_above_hull_meV_per_atom": 42, "magnetic_order": "ferromagnetic"}, "notes_on_the_results": {"notes": ["Within 1.5 eV of the Fermi level the density of states, per eV and atom and averaged over about 0.1 eV, is highest (1.08) at −0.75 eV. It stays above half of that from −1.08 to −0.38 eV. Within 1.5 eV of the Fermi level it is lowest (0.000) at +1.15 eV.", "The remaining notes are on the crystal's structure and ground state.", "The Ir ions lie on a symmetry axis and, by a rough count from the net moment, may have their d level partly filled. Uniform strains that split it led to no clearly lower state, but no run started from a Jahn–Teller distortion that alternates from ion to ion. So r²SCAN could have missed a gap that needs such a distortion, or an order of the orbitals or charges."]}, "run_times": {"this_property": ["Our DFT code, r²SCAN single point with density of states (22 atoms, 6×6×6 k-mesh, 12×12×12 k-mesh for the density of states, spin-polarised): 46 s on 16 vCPUs (AMD EPYC)."]}}